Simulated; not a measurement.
{"series": "AlN with 2 X on cation sites and 2 Gd on cation sites, in a cell of 48 formula units, stress-free", "what_changes": "the element X", "about": "These values are gathered from the members' own records, and the series may have further members that aren't given here. A pair of members is compared in the methods that have both. The methods disagree on it if two put it in opposite orders, each by more than any stated margin, and it's otherwise too close to tell if one is within that margin. Signs are counted likewise. A percentage is null where the mean size is within the margin. Agreement between methods doesn't show that they're right.", "quantities": [{"quantity": "the rock salt phase's energy over the wurtzite phase's, in meV per formula unit", "methods_and_checks": ["DFT, from structures that the learned potential PET-MAD proposed. Each semilocal functional has its own relaxations, and any other method is a single point on those of r²SCAN+rVV10. Rock salt's cations are always quasi-random. The nearest checks against measurements follow, for r²SCAN+rVV10. The dopant's share past which rock salt is lower than wurtzite, against where it first appears in films: 33% off on 4 values (mark 25%). This missed our marks. It's 49% against 35 to 40% in AlScN, 37% against 58% in ZnMgO, and 19% against 30% in AlCrN."], "members": [{"member": "B", "r²SCAN+rVV10": 376.8, "r²SCAN": 413.3, "PBEsol": 285.4, "LDA": 278.9, "HSE06": 369.2}, {"member": "In", "r²SCAN+rVV10": 389.6, "r²SCAN": 432.0, "PBEsol": 293.0, "LDA": 284.8, "HSE06": 386.0}, {"member": "Ga", "r²SCAN+rVV10": 381.6, "r²SCAN": 423.8, "PBEsol": 283.0, "LDA": 274.0, "HSE06": 375.6}], "agreement": {"margin": 2.0, "all methods": {"on_each_member's_sign": {"agree": 3, "disagree": 0}, "on_each_pair's_order": {"agree": 2, "disagree": 1}}, "r²SCAN against r²SCAN+rVV10": {"on_each_member's_sign": {"agree": 3, "disagree": 0}, "on_each_pair's_order": {"agree": 3, "disagree": 0}, "mean_difference": 40.4, "mean_absolute_difference_as_percent_of_the_mean_size": 10.5, "mean_absolute_difference_in_changes_between_members_as_percent_of_their_mean_size": 46.1}, "PBEsol against r²SCAN+rVV10": {"on_each_member's_sign": {"agree": 3, "disagree": 0}, "on_each_pair's_order": {"agree": 2, "disagree": 1}, "mean_difference": -95.5, "mean_absolute_difference_as_percent_of_the_mean_size": 25.0, "mean_absolute_difference_in_changes_between_members_as_percent_of_their_mean_size": 56.2}, "LDA against r²SCAN+rVV10": {"on_each_member's_sign": {"agree": 3, "disagree": 0}, "on_each_pair's_order": {"agree": 2, "disagree": 1}, "mean_difference": -103.0, "mean_absolute_difference_as_percent_of_the_mean_size": 27.0, "mean_absolute_difference_in_changes_between_members_as_percent_of_their_mean_size": 75.8}, "HSE06 against r²SCAN+rVV10": {"on_each_member's_sign": {"agree": 3, "disagree": 0}, "on_each_pair's_order": {"agree": 3, "disagree": 0}, "mean_difference": -5.73, "mean_absolute_difference_as_percent_of_the_mean_size": 1.5, "mean_absolute_difference_in_changes_between_members_as_percent_of_their_mean_size": 31.2}}}, {"quantity": "the wurtzite phase's gap, in eV", "methods_and_checks": ["DFT, from structures that the learned potential PET-MAD proposed. Each semilocal functional has its own relaxations, and any other method is a single point on those of r²SCAN+rVV10. The gap counts a defect's level. The nearest checks against measurements follow. The HSE06 gap, against AlScN, AlBN, AlYN and ZnMgO films: 12% off on 13 values (mark 10%); the changes are 39% off; 7 of 8 go the right way. This missed our marks."], "members": [{"member": "B", "r²SCAN+rVV10": 4.52, "r²SCAN": 4.53, "PBEsol": 3.8, "LDA": 4.05, "HSE06": 5.3}, {"member": "In", "r²SCAN+rVV10": 4.04, "r²SCAN": 4.05, "PBEsol": 3.38, "LDA": 3.61, "HSE06": 4.83}, {"member": "Ga", "r²SCAN+rVV10": 4.37, "r²SCAN": 4.39, "PBEsol": 3.67, "LDA": 3.93, "HSE06": 5.15}], "agreement": {"margin": 0.03, "all methods": {"on_each_member's_sign": {"agree": 3, "disagree": 0}, "on_each_pair's_order": {"agree": 3, "disagree": 0}}, "r²SCAN against r²SCAN+rVV10": {"on_each_member's_sign": {"agree": 3, "disagree": 0}, "on_each_pair's_order": {"agree": 3, "disagree": 0}, "mean_difference": 0.0133, "mean_absolute_difference_as_percent_of_the_mean_size": 0.3, "mean_absolute_difference_in_changes_between_members_as_percent_of_their_mean_size": 2.1}, "PBEsol against r²SCAN+rVV10": {"on_each_member's_sign": {"agree": 3, "disagree": 0}, "on_each_pair's_order": {"agree": 3, "disagree": 0}, "mean_difference": -0.693, "mean_absolute_difference_as_percent_of_the_mean_size": 16.1, "mean_absolute_difference_in_changes_between_members_as_percent_of_their_mean_size": 12.5}, "LDA against r²SCAN+rVV10": {"on_each_member's_sign": {"agree": 3, "disagree": 0}, "on_each_pair's_order": {"agree": 3, "disagree": 0}, "mean_difference": -0.447, "mean_absolute_difference_as_percent_of_the_mean_size": 10.4, "mean_absolute_difference_in_changes_between_members_as_percent_of_their_mean_size": 8.3}, "HSE06 against r²SCAN+rVV10": {"on_each_member's_sign": {"agree": 3, "disagree": 0}, "on_each_pair's_order": {"agree": 3, "disagree": 0}, "mean_difference": 0.783, "mean_absolute_difference_as_percent_of_the_mean_size": 18.2, "mean_absolute_difference_in_changes_between_members_as_percent_of_their_mean_size": 2.1}}}, {"quantity": "the barrier to uniform reversal by the layered hexagonal structure, in meV per formula unit", "methods_and_checks": ["DFT, from structures that the learned potential PET-MAD proposed. Each semilocal functional has its own relaxations, and any other method is a single point on those of r²SCAN+rVV10. A barrier is its top over the starting state, so it leaves out the larger climb from any lower structure on the way. Barriers have no measured values. The nearest checks against measurements follow, for r²SCAN+rVV10. The steepest slope of a uniform reversal's energy against its polarisation, in stress-free cells, against alloy films' coercive fields: 4.0 times as large on 9 values (mark 50%). This missed our marks. In clamped AlScN it's 6 times. Films switch by nuclei and moving walls. That slope's relative changes, against those of coercive fields: the changes are 39% off; 12 of 14 go the right way. This met our marks."], "members": [{"member": "B", "r²SCAN+rVV10": 273.7, "r²SCAN": 281.9, "PBEsol": 236.4, "LDA": 237.3, "HSE06": 271.9}, {"member": "In", "r²SCAN+rVV10": 249.0, "r²SCAN": 258.3, "PBEsol": 211.9, "LDA": 212.5, "HSE06": 246.7}, {"member": "Ga", "r²SCAN+rVV10": 246.9, "r²SCAN": 256.2, "PBEsol": 209.4, "LDA": 209.8, "HSE06": 244.0}], "agreement": {"margin": 2.0, "all methods": {"on_each_member's_sign": {"agree": 3, "disagree": 0}, "on_each_pair's_order": {"agree": 3, "disagree": 0}}, "r²SCAN against r²SCAN+rVV10": {"on_each_member's_sign": {"agree": 3, "disagree": 0}, "on_each_pair's_order": {"agree": 3, "disagree": 0}, "mean_difference": 8.93, "mean_absolute_difference_as_percent_of_the_mean_size": 3.5, "mean_absolute_difference_in_changes_between_members_as_percent_of_their_mean_size": 4.1}, "PBEsol against r²SCAN+rVV10": {"on_each_member's_sign": {"agree": 3, "disagree": 0}, "on_each_pair's_order": {"agree": 3, "disagree": 0}, "mean_difference": -37.3, "mean_absolute_difference_as_percent_of_the_mean_size": 14.5, "mean_absolute_difference_in_changes_between_members_as_percent_of_their_mean_size": 1.5}, "LDA against r²SCAN+rVV10": {"on_each_member's_sign": {"agree": 3, "disagree": 0}, "on_each_pair's_order": {"agree": 3, "disagree": 0}, "mean_difference": -36.7, "mean_absolute_difference_as_percent_of_the_mean_size": 14.3, "mean_absolute_difference_in_changes_between_members_as_percent_of_their_mean_size": 2.6}, "HSE06 against r²SCAN+rVV10": {"on_each_member's_sign": {"agree": 3, "disagree": 0}, "on_each_pair's_order": {"agree": 3, "disagree": 0}, "mean_difference": -2.33, "mean_absolute_difference_as_percent_of_the_mean_size": 0.9, "mean_absolute_difference_in_changes_between_members_as_percent_of_their_mean_size": 4.1}}}, {"quantity": "the barrier on the lowest free path found, in meV per formula unit", "methods_and_checks": ["DFT, from structures that the learned potential PET-MAD proposed. Each semilocal functional has its own relaxations, and any other method is a single point on those of r²SCAN+rVV10. A barrier is its top over the starting state, so it leaves out the larger climb from any lower structure on the way. On a free path the rows of atoms needn't reverse in step, so its barrier depends on the cell's size. The main method is r²SCAN+rVV10. The other methods have only the saddle that is highest in the main one. Barriers have no measured values. The nearest checks against measurements follow, for r²SCAN+rVV10. The steepest slope of a uniform reversal's energy against its polarisation, in stress-free cells, against alloy films' coercive fields: 4.0 times as large on 9 values (mark 50%). This missed our marks. In clamped AlScN it's 6 times. Films switch by nuclei and moving walls. That slope's relative changes, against those of coercive fields: the changes are 39% off; 12 of 14 go the right way. This met our marks."], "members": [{"member": "B", "r²SCAN+rVV10": 76.0, "r²SCAN": 72.0, "PBEsol": 76.6, "LDA": 80.4, "HSE06": 72.7}, {"member": "In", "r²SCAN+rVV10": 82.6, "r²SCAN": 79.2, "PBEsol": 80.7, "LDA": 84.0, "HSE06": 79.0}, {"member": "Ga", "r²SCAN+rVV10": 87.2, "r²SCAN": 83.6, "PBEsol": 84.9, "LDA": 88.4, "HSE06": 83.3}], "agreement": {"margin": 2.0, "all methods": {"on_each_member's_sign": {"agree": 3, "disagree": 0}, "on_each_pair's_order": {"agree": 3, "disagree": 0}}, "r²SCAN against r²SCAN+rVV10": {"on_each_member's_sign": {"agree": 3, "disagree": 0}, "on_each_pair's_order": {"agree": 3, "disagree": 0}, "mean_difference": -3.67, "mean_absolute_difference_as_percent_of_the_mean_size": 4.5, "mean_absolute_difference_in_changes_between_members_as_percent_of_their_mean_size": 5.4}, "PBEsol against r²SCAN+rVV10": {"on_each_member's_sign": {"agree": 3, "disagree": 0}, "on_each_pair's_order": {"agree": 3, "disagree": 0}, "mean_difference": -1.2, "mean_absolute_difference_as_percent_of_the_mean_size": 2.0, "mean_absolute_difference_in_changes_between_members_as_percent_of_their_mean_size": 25.9}, "LDA against r²SCAN+rVV10": {"on_each_member's_sign": {"agree": 3, "disagree": 0}, "on_each_pair's_order": {"agree": 3, "disagree": 0}, "mean_difference": 2.33, "mean_absolute_difference_as_percent_of_the_mean_size": 2.8, "mean_absolute_difference_in_changes_between_members_as_percent_of_their_mean_size": 28.6}, "HSE06 against r²SCAN+rVV10": {"on_each_member's_sign": {"agree": 3, "disagree": 0}, "on_each_pair's_order": {"agree": 3, "disagree": 0}, "mean_difference": -3.6, "mean_absolute_difference_as_percent_of_the_mean_size": 4.4, "mean_absolute_difference_in_changes_between_members_as_percent_of_their_mean_size": 5.4}}}, {"quantity": "the polarisation that reverses by the layered hexagonal structure, in μC/cm²", "methods_and_checks": ["DFT, from structures that the learned potential PET-MAD proposed. Each semilocal functional has its own relaxations, and any other method is a single point on those of r²SCAN+rVV10. The nearest checks against measurements follow, for r²SCAN+rVV10. The polarisation, against the remanent one of AlScN, AlBN, AlYN, AlGdN, GaScN and ZnMgO films: 7% off on 15 values (mark 10%); the changes are 37% off; 6 of 6 go the right way. This met our marks."], "members": [{"member": "B", "r²SCAN+rVV10": 134.3, "r²SCAN": 134.0, "PBEsol": 133.2, "LDA": 135.3}, {"member": "In", "r²SCAN+rVV10": 129.9, "r²SCAN": 129.7, "PBEsol": 129.0, "LDA": 131.1}, {"member": "Ga", "r²SCAN+rVV10": 131.5, "r²SCAN": 131.3, "PBEsol": 130.5, "LDA": 132.6}], "agreement": {"margin": 0.3, "all methods": {"on_each_member's_sign": {"agree": 3, "disagree": 0}, "on_each_pair's_order": {"agree": 3, "disagree": 0}}, "r²SCAN against r²SCAN+rVV10": {"on_each_member's_sign": {"agree": 3, "disagree": 0}, "on_each_pair's_order": {"agree": 3, "disagree": 0}, "mean_difference": -0.233, "mean_absolute_difference_as_percent_of_the_mean_size": 0.2, "mean_absolute_difference_in_changes_between_members_as_percent_of_their_mean_size": 2.3}, "PBEsol against r²SCAN+rVV10": {"on_each_member's_sign": {"agree": 3, "disagree": 0}, "on_each_pair's_order": {"agree": 3, "disagree": 0}, "mean_difference": -1.0, "mean_absolute_difference_as_percent_of_the_mean_size": 0.8, "mean_absolute_difference_in_changes_between_members_as_percent_of_their_mean_size": 4.5}, "LDA against r²SCAN+rVV10": {"on_each_member's_sign": {"agree": 3, "disagree": 0}, "on_each_pair's_order": {"agree": 3, "disagree": 0}, "mean_difference": 1.1, "mean_absolute_difference_as_percent_of_the_mean_size": 0.8, "mean_absolute_difference_in_changes_between_members_as_percent_of_their_mean_size": 4.5}}}]}